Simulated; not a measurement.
{"formula": "CsTa(PO4)2", "space_group": "C2/m", "property": "electric field gradients and quadrupole couplings", "method": {"name": "r²SCAN", "program": "dft", "known_error": "In our tests on 74 crystals, 83 quadrupole couplings of various elements lay typically 10% from the measured ones, and within 25% four times in five, though small ones can be far off."}, "notes": ["The gradients are for atoms at rest. Vzz is the tensor's principal value of largest size. A coupling is the size of eQVzz/h, for the isotope's tabulated quadrupole moment Q (Stone, IAEA, INDC(NDS)-0833, 2021). A site's number counts its element's sites in the structure's order.", "Spin–orbit coupling is left out, which can move the gradients at and beside Ta. In our tests it moved some heavy elements' by next to nothing, and Bi's in Bi₂Se₃ by over half.", "The remaining notes are on the crystal's structure and ground state.", "In a wide-gap oxide of Ti, V, Nb, Ta, Mo or W, the gap in r²SCAN is typically 0 to 15% below the measured edge of absorption, by our tests."], "caution": "Some of these results are doubtful; see the notes after them.", "values": {"sites": {"Cs": {"Vzz_1e21_V_per_m2": 4.5, "asymmetry": 0.41, "isotope": "133Cs", "quadrupole_coupling_size_MHz": 0.373, "highest_NQR_line_MHz": 0.079}, "Ta": {"Vzz_1e21_V_per_m2": 6.09, "asymmetry": 0.83, "isotope": "181Ta", "quadrupole_coupling_size_MHz": 467, "highest_NQR_line_MHz": 92.7}, "P": {"Vzz_1e21_V_per_m2": -5.5, "asymmetry": 0.12}, "O1": {"Vzz_1e21_V_per_m2": 9.64, "asymmetry": 0.02, "Vzz_axis": "towards a neighbouring P", "isotope": "17O", "quadrupole_coupling_size_MHz": 5.97, "highest_NQR_line_MHz": 1.79}, "O2": {"Vzz_1e21_V_per_m2": 7.34, "asymmetry": 0.03, "Vzz_axis": "towards a neighbouring P", "isotope": "17O", "quadrupole_coupling_size_MHz": 4.54, "highest_NQR_line_MHz": 1.36}, "O3": {"Vzz_1e21_V_per_m2": 9.69, "asymmetry": 0.04, "Vzz_axis": "towards a neighbouring P", "isotope": "17O", "quadrupole_coupling_size_MHz": 6.0, "highest_NQR_line_MHz": 1.8}}}, "structure": {"cell": {"a": 8.737, "b": 5.246, "c": 8.879, "beta": 93.39}, "sites": [["Cs", "2a", 0, 0, 0], ["Ta", "2c", 0, 0, 0.5], ["P", "4i", 0.3563, 0, 0.6922], ["O", "4i", 0.2113, 0, 0.5813], ["O", "4i", 0.322, 0, 0.8531], ["O", "8j", 0.0486, 0.2636, 0.3521]], "relaxed_in": "r²SCAN", "starting_structure": "a calculated one from the Materials Project"}, "ground_state": {"method": "r²SCAN", "program": "dft", "energy_above_hull_meV_per_atom": 0, "magnetic_order": "none"}, "notes_on_the_results": {"notes": ["By Löwdin's projections, O1's p orbital along the axis of Vzz holds 1.54 electrons, and the two across it 1.76 each on average; O2's p orbital along the axis of Vzz holds 1.56 electrons, and the two across it 1.74 each on average; O3's p orbital along the axis of Vzz holds 1.54 electrons, and the two across it 1.76 each on average. These counts move charge from anions to cations, so they compare only between sites with like neighbours, and to about 0.03 electron. In our tests such counts followed large changes of a gradient, but not always those of about 10%.", "Where the asymmetry is near 1, Vzz's sign and axis say little."]}, "run_times": {"this_property": ["r²SCAN single point with electric field gradients (12 atoms, 180 k-points): 13 s on 4 vCPUs (AMD EPYC).", "r²SCAN single point (12 atoms, 180 k-points): 35 s on 4 vCPUs (AMD EPYC).", "Together these used 3.2 vCPU-minutes."]}}